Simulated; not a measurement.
{"film": "amorphous In–Ga oxide (In:Ga = 2:1)", "atoms_in_a_cell": {"In": 48, "Ga": 24, "O": 108}, "method": "Plane-wave PAW calculations in our DFT code, on periodic amorphous cells of about 72 metal atoms, which a learned potential quenched and r²SCAN relaxed. The other methods are single points there, and the nuclei are at rest. DD-PBE0 has 1/ε∞ of exact exchange, and HISS is a double range-separated hybrid. DD-RSH-CAM has Thomas and Fermi's range here, counting the d shells, which isn't fitted to ε(q) as the published method's is. In the gaps that share is 0.259 and that range 1.28 Å⁻¹, while for ε∞ DD-PBE0's share is 1.11 over r²SCAN's ε∞ of the cell. The structures are from the one k-point (¼, ¼, ¼), and the levels and masses from a 2×2×2 mesh that includes Γ. Permittivities are by perturbation theory, with the field on a shifted 2×2×2 mesh. The middle of the smooth cutoff is at 540 eV, or 510 in the hybrids and 570 in TASK, and the ageing's trials were at 330.", "film's_making": "The film is modelled by 8 cubic, periodic and stoichiometric cells of 180 atoms, with no surface and no hydrogen of their own. A learned potential cooled each from a melt, at 10 K/ps from 1,900 to 700 K, at no pressure. r²SCAN relaxed the cells to zero pressure, though a cube keeps a shear stress of about 1 GPa, and aged them: it put a vacancy (neutral, and +2) or a proton at each O, or a hydride beside each metal atom, relaxed, undid that and relaxed again, and kept any form that was over 0.04 eV lower with no O–O or metal–metal bond. A wider search can still find lower ones. A sputtered or ALD film isn't made so, and its structure may differ.", "definitions": "The gap is from the highest filled level to the lowest empty one. The former is a localised tail state, so it isn't a Tauc gap. An edge's zero is the electrostatic potential within 0.5 Å of the O nuclei, less the free atom's, as a mean. It depends on the PAW datasets, so only changes between films in one method mean anything. Those aren't band offsets, since the zero moves with O's neighbours, as a core level does. The mass is the mean of three at the conduction band's minimum, with no carriers. The ions' part is harmonic and at fixed strain, and one soft mode can raise it greatly, so a film's is its cells' median. A metal atom is bonded to each O within 2.65 Å for In, 2.4 for Ga and 2.5 for Zn. The number of atoms that a state is spread over is the inverse of the sum of their shares' squares. Bragg strength is the mean of the three largest |⟨exp(ik·r)⟩|², and crystal-like atoms are counted by Steinhardt's q₆, each for the more ordered of the cations and the anions. A cell that passed 0.35 or 25% was dropped.", "known_errors": "In one cell of InGaZnO₄, Γ alone gave gaps within 0.05 eV (1.1%) of this mesh's in r²SCAN, TASK, HSE06, PBE0, DD-RSH-CAM and G₀W₀, and finer meshes raised r²SCAN's ε∞ by 0.4%. G₀W₀'s gap there, at Γ, was 21% wider from HSE06 than from r²SCAN. Before any ageing, eight cells of InGaZnO₄ that were three times as large had mean gaps at Γ 11 ± 4% narrower in r²SCAN and 7 ± 2% in HSE06 than eight of this size (with standard errors). So the gap isn't converged in size, probably since a larger cell holds a deeper tail state. In r²SCAN those cells were 1.3 ± 0.8% denser, and their mean bonds 0.1 to 0.2% longer. For ten cells drawn at random across the films, r²SCAN in VASP (at 600 eV, with its own PAW datasets) gave gaps at Γ 1.2 to 2.7% narrower than our DFT code's, and pressures of 0.8 to 1.1 GPa, which our DFT code's stiffnesses turn into 0.8 to 1.2% more volume. With harder datasets, at 750 eV and Γ alone, one of them had −0.6 GPa.", "lab_check": "Against measured films, r²SCAN's densities of InGaZnO₄, In₂O₃ and Ga₂O₃ were 2.3% off and the peaks of six bond lengths 0.9% (root mean squares), within our bars of 5 and 2%. Ten measured gaps, of eight compositions from In:Ga:Zn 1:0:1 to Ga₂O₃, were compared with the nearest of ours. On average HSE06's were 21% too narrow, which misses our bar of 15%, r²SCAN's 56%, TASK's 25% and those of G₀W₀ on r²SCAN 6%, while HISS's were 8% too wide, DD-PBE0's 9% and DD-RSH-CAM's 34%. A measured gap is an extrapolated onset, which leaves out the tail states that set these. HSE06's changes with composition were off by 18% of the measured changes (0.14 eV), within our bar of 50%. With no bar set, for InGaZnO₄ and Ga₂O₃ the root of DD-PBE0's ε∞ was 3 to 5% under the refractive index at 620 to 980 nm, and that ε∞ with the ions' part was 1 and 10% over the static permittivity. The masses and edges weren't checked.", "cell": 3, "structure_in_r²SCAN": {"cube's_side_Å": 13.1881, "positions_Å": ["In 0.538 10.946 9.857", "In 3.402 3.807 6.638", "In 8.313 3.796 8.139", "In 3.188 5.240 12.874", "In 8.305 0.980 0.235", "In 5.295 5.087 10.188", "In 7.888 5.553 12.610", "In 1.538 8.107 11.285", "In 12.728 6.216 6.698", "In 5.368 13.166 11.293", "In 5.782 0.264 2.469", "In 3.391 2.892 2.941", "In 11.872 0.953 1.065", "In 1.918 13.043 3.103", "In 1.037 9.300 3.485", "In 6.190 6.236 6.724", "In 5.609 1.716 8.425", "In 5.263 2.861 12.928", "In 0.262 2.617 8.425", "In 0.409 4.908 11.179", "In 6.205 2.530 5.262", "In 1.575 11.080 6.463", "In 11.561 12.948 7.973", "In 9.454 11.838 2.190", "In 6.822 6.649 2.368", "In 10.012 4.071 1.103", "In 9.245 7.496 6.912", "In 10.706 2.396 10.940", "In 6.668 8.306 9.584", "In 3.621 7.628 2.403", "In 7.594 10.809 12.103", "In 10.819 11.661 12.027", "In 8.998 11.568 5.780", "In 9.847 8.830 4.050", "In 1.347 5.207 4.154", "In 9.704 1.749 3.716", "In 8.661 12.991 9.749", "In 3.075 12.722 8.810", "In 5.540 8.098 12.832", "In 6.795 9.983 2.831", "In 8.931 5.011 4.649", "In 2.159 5.849 8.792", "In 11.808 9.925 6.732", "In 0.759 11.214 0.369", "In 12.192 11.927 4.038", "In 2.482 0.891 0.205", "In 4.060 0.194 5.690", "In 2.778 7.473 5.946", "Ga 2.849 2.481 10.677", "Ga 5.041 5.236 4.294", "Ga 6.295 9.562 6.345", "Ga 7.138 3.287 2.433", "Ga 3.575 9.230 8.654", "Ga 8.837 1.209 6.738", "Ga 0.609 6.993 0.966", "Ga 3.897 10.298 4.262", "Ga 4.440 11.185 0.778", "Ga 11.521 6.239 3.412", "Ga 11.109 7.027 12.400", "Ga 0.093 0.608 10.990", "Ga 1.197 1.241 5.788", "Ga 8.801 8.538 0.939", "Ga 11.379 2.922 6.325", "Ga 6.292 11.565 8.323", "Ga 12.114 7.949 9.014", "Ga 9.568 10.067 9.633", "Ga 7.669 2.791 10.995", "Ga 0.229 4.019 1.417", "Ga 3.483 10.339 11.494", "Ga 11.752 9.284 1.619", "Ga 11.363 5.099 9.026", "Ga 9.213 6.712 9.956", "O 13.145 6.115 9.197", "O 7.664 6.644 10.868", "O 10.929 10.472 2.907", "O 1.501 3.611 9.769", "O 2.130 13.089 6.823", "O 7.579 4.803 1.442", "O 7.975 3.097 4.153", "O 1.639 5.723 6.556", "O 3.115 11.915 4.508", "O 12.979 6.927 12.454", "O 7.811 10.898 9.450", "O 8.521 12.661 11.810", "O 11.095 11.844 5.911", "O 4.800 12.476 7.548", "O 2.936 7.665 8.009", "O 10.885 7.203 10.584", "O 2.439 6.946 0.748", "O 0.146 8.906 10.013", "O 12.947 8.213 7.205", "O 8.248 5.396 6.784", "O 10.670 3.317 4.729", "O 10.554 11.936 9.832", "O 7.177 11.141 6.712", "O 8.678 8.200 8.930", "O 10.023 5.572 12.816", "O 11.656 8.072 3.206", "O 3.589 0.874 2.062", "O 2.849 9.550 5.682", "O 5.447 3.438 3.433", "O 10.980 0.210 2.982", "O 4.108 9.611 13.081", "O 0.389 8.747 1.506", "O 5.413 9.660 8.152", "O 7.233 8.041 6.486", "O 3.234 4.425 4.566", "O 12.461 1.437 6.758", "O 9.036 2.385 1.839", "O 3.514 8.803 10.449", "O 6.724 1.488 11.888", "O 6.987 5.808 4.236", "O 0.678 11.271 2.608", "O 0.707 0.388 1.238", "O 11.870 3.062 1.284", "O 1.345 3.603 2.788", "O 5.604 9.781 4.662", "O 12.152 1.308 9.501", "O 8.461 10.766 3.875", "O 3.044 9.551 2.818", "O 2.139 6.165 10.968", "O 1.562 2.767 6.798", "O 4.543 2.013 6.666", "O 11.899 1.260 12.148", "O 4.765 5.958 2.563", "O 8.194 10.280 0.951", "O 2.663 1.493 4.515", "O 8.930 1.972 9.832", "O 5.835 11.891 12.890", "O 10.237 12.903 0.497", "O 11.955 10.594 0.333", "O 2.391 10.637 8.434", "O 1.114 4.460 13.061", "O 1.481 1.676 11.698", "O 12.914 12.031 11.595", "O 5.213 11.388 2.429", "O 9.360 12.948 7.714", "O 1.915 7.272 3.904", "O 11.857 4.058 10.488", "O 3.928 3.859 11.326", "O 7.269 2.088 7.083", "O 3.832 1.421 9.498", "O 0.381 0.197 4.507", "O 9.136 2.847 12.354", "O 10.942 6.635 7.943", "O 10.018 6.821 5.031", "O 12.981 11.370 7.845", "O 6.632 4.141 11.835", "O 7.508 7.381 0.347", "O 8.860 0.443 5.101", "O 6.387 1.989 1.325", "O 3.826 4.674 8.500", "O 12.924 5.771 2.038", "O 9.863 2.612 7.313", "O 1.224 12.959 9.688", "O 9.510 4.921 9.459", "O 4.058 1.314 12.176", "O 5.732 0.631 4.488", "O 2.801 11.960 0.354", "O 8.322 8.235 2.746", "O 4.914 6.282 12.133", "O 12.152 4.169 7.518", "O 4.111 11.710 10.466", "O 5.616 8.436 1.857", "O 5.857 6.577 8.794", "O 4.642 6.836 5.376", "O 9.831 9.424 6.046", "O 6.602 3.407 9.380", "O 5.482 4.388 6.046", "O 6.522 0.016 9.393", "O 0.097 10.276 5.114", "O 1.638 10.137 11.844", "O 12.598 5.553 4.759", "O 3.717 3.604 0.928", "O 10.074 5.303 2.801", "O 6.370 9.295 11.355", "O 10.978 9.444 8.657", "O 7.780 13.013 1.943", "O 9.523 9.976 11.500", "O 10.557 8.184 0.580"], "greatest_shear_stress_from_being_held_cubic_GPa": 0.9}, "network_in_r²SCAN": {"percent_of_atoms_by_their_number_of_bonds": {"In": {"5": 35, "6": 62, "7": 2}, "Ga": {"4": 50, "5": 42, "6": 8}, "O": {"3": 48, "4": 50, "5": 2}}, "bonds'_quartiles_Å": {"In–O": [2.114, 2.166, 2.24], "Ga–O": [1.845, 1.887, 1.957]}, "percent_of_linked_polyhedra_that_share": {"a corner": 73, "an edge": 26, "a face": 1}, "radius_of_a_cell's_widest_void_to_the_nuclei_Å": 2.5, "Bragg_strength": 0.17, "percent_of_crystal-like_atoms": 0, "mean_Bader_charges_e": {"In": 1.95, "Ga": 1.95, "O": -1.3}}, "edge_states_in_HSE06": {"highest_filled": {"atoms_that_it_is_spread_over": 8, "percent_on": {"In": 4, "Ga": 1, "O": 95}}, "lowest_empty": {"atoms_that_it_is_spread_over": 164, "percent_on": {"In": 37, "Ga": 11, "O": 52}}}, "warnings_on_these_values": ["permittivities: soft_polar_mode"], "values": {"gap, in eV": {"r²SCAN": 1.37, "TASK": 2.34, "HSE06": 2.39, "HISS": 3.37, "DD-PBE0": 3.17, "DD-RSH-CAM": 3.9, "G₀W₀ on r²SCAN": 2.62}, "valence edge against a reference at the O atoms, in eV": {"r²SCAN": -10.4, "TASK": -10.94, "HSE06": -11.15, "HISS": -12.21, "DD-PBE0": -11.63, "DD-RSH-CAM": -12.37}, "conduction edge against a reference at the O atoms, in eV": {"r²SCAN": -9.02, "TASK": -8.61, "HSE06": -8.76, "HISS": -8.84, "DD-PBE0": -8.46, "DD-RSH-CAM": -8.47}, "electron's effective mass, in m₀": {"r²SCAN": 0.21, "TASK": 0.258, "HSE06": 0.23}, "optical permittivity ε∞": {"r²SCAN": 4.25, "DD-PBE0": 3.89}, "ions' part of the static permittivity": {"r²SCAN": 11.3}, "density, in g/cm³": {"r²SCAN": 6.45}, "mean In–O bond, in Å": {"r²SCAN": 2.192}, "mean Ga–O bond, in Å": {"r²SCAN": 1.915}, "mean number of bonds of In": {"r²SCAN": 5.67}, "mean number of bonds of Ga": {"r²SCAN": 4.58}, "mean number of bonds of O": {"r²SCAN": 3.54}}, "ageing_in_r²SCAN": {"trials": 401, "of_which_lowered_the_cell": 1, "lower_forms_taken": 1, "each_cell's_fall_in_energy_eV": [0.06], "like_trials_afterwards_at_random_sites": 24, "falls_of_over_0.04_eV_in_those": []}, "note_on_the_runs": "A run of the ageing, or of its test, holds dozens to hundreds of relaxations, of which only the longest gives the steps and atoms below. A figure in a warning there is one run's.", "run_times": ["anneals by molecular dynamics, and relaxations with a learned potential, and not DFT, 7 runs (180 atoms): 178 to 1,066 s each on one shared H100.", "r²SCAN relaxation of the atoms and the volume, in our DFT code (180 atoms): 38 s on 16 vCPUs (AMD EPYC).", "r²SCAN relaxations that age the cell, in our DFT code, 2 runs (179 atoms): 211 to 1,214 s each on one H200.", "r²SCAN relaxation of the atoms and the volume, in our DFT code (180 atoms): 13 s on one H200.", "permittivities by perturbation theory, in r²SCAN and then DD-PBE0, in our DFT code (180 atoms): 197 s on one H200.", "single points in r²SCAN, TASK, HSE06, HISS, DD-PBE0, DD-RSH-CAM, with the search for lower states, in our DFT code (180 atoms): 210 s on one H200.", "G₀W₀ on r²SCAN, in our DFT code (180 atoms): 41 s on one H200.", "effective masses by perturbation theory, in r²SCAN, TASK and HSE06, in our DFT code (180 atoms): 27 s on one H200.", "r²SCAN relaxations that test the cell's ageing, in our DFT code (179 atoms): 123 s on one H200."]}